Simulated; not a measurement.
{"material": "Sc2Ru12P7", "space_group": "P-6 (174)", "method": "Plane-wave PAW DFT in our DFT code, on a perfect, fully ordered crystal, which may really be disordered, or stable only at another pressure or temperature. The main method, r²SCAN, relaxed it at 0 K within its space group, and searched its primitive cell for a lower electronic or magnetic state. Its Fermi surface is in r²SCAN, PBEsol, LAK (the meta-GGA of Lebeda, Aschebrock and Kümmel), HSE06 and r²SCAN with spin–orbit coupling, all from that structure and any moments, with no further search. Spin–orbit coupling is left out unless it's named. The interpolated bands were cut into sheets at a row of energies, for a thermal mean at 295 K, and Chambers's formula was summed over the electrons' semiclassical orbits on them, without magnetic breakdown. Except in any section on phonons, the scattering isn't calculated. Every state is assumed to have either the same mean free path λ or the same relaxation time, whose size then cancels from the weak-field Hall coefficient. In r²SCAN with spin–orbit coupling the sheets are the program's coarser ones, since the run with the usual ones failed. The Hall tensors for assumed scattering in r²SCAN with spin–orbit coupling, at 295 K, and any bands' parts of them, come instead from further runs, in which our own code summed the weak-field limit of Chambers's formula over the sheets' triangles, with no orbits. Those sheets were cut at the usual accuracy.", "definitions": "The Hall tensor R is that of E = (R B) × J, and is negative for electrons. Its mean is a third of its trace. The Hall density is 1/|eR|, from that mean, and counts the carriers only for a single round pocket. ρλ is the resistivity times an equal path, and its mean is that of the mean conductivity. The Hall mobility is the size of the mean R over the mean resistivity, so in an anisotropic metal it mixes directions. It's left out where the anisotropy is extreme, or puts it above the mobility for every choice of axes. The ballistic conductance is per area of the named plane. x lies along a, y in the plane of a and b, and z at right angles to both.", "tests": "Our tests, as shares of a Hall tensor's largest component (or of 0.5e-10 m³/C, if that is more), for assumed scattering: in the main method, finer meshes and sheets moved about 4,000 metals' tensors at 0 K by a median 0.3%, about one in 100 by over 10%, and the worst by 56%. Our own sum over the triangles stands in for the orbits where the usual sheets failed, where ρλ differs over tenfold between directions, or where the tensors at 0 and 295 K lie very far apart. In PBEsol, VASP with BoltzTraP2 repeated 131 cells of up to 8 atoms within a median 2.5% for equal paths and 5% for equal times, though a tenth were over about 20% off, and the worst 73%. The finer settings moved the mean transverse magnetoresistance at 100 T nm by a median 0.3% of itself and up to 20%, where it's over 0.001%. HSE06's k-mesh is twice as coarse as the others', and neither it nor the phonons' meshes were tested.", "lab_check": "Our Hall coefficients missed their lab check, which was fixed beforehand for equal paths. In 15 nonmagnetic compounds at room temperature, two of them silicides and none an aluminide, the main method's differed from the measured ones by a median 59%, with one sign wrong, and 5 of 14 elements' signs were wrong too. For equal times the compounds' differed by 57%, with no sign wrong. With the phonons' own scattering they differed by 39%, with no sign wrong, in the 14 that gave a value. Most of the measurements are of films or were read off figures, and three doubtful ones were left out. Other studies of three of our worst misses, which we looked for only afterwards, differ from those used by up to tenfold and lie nearer to ours, so these figures may overstate our errors up to twofold.", "doubts": ["Some of these results are doubtful; see the notes after them."], "with_the_phonons'_scattering": "Its phonons weren't calculated, so its stability is unchecked too.", "Hall_coefficient_at_295_K_for_assumed_scattering_1e-10_m3_C": {"r²SCAN": {"equal_mean_free_paths": {"field along a": 4.97, "field along c": 5.98, "mean": 5.31}, "equal_relaxation_times": {"field along a": 0.01, "field along c": 4.29, "mean": 1.44}}, "PBEsol": {"equal_mean_free_paths": {"field along a": 5.1, "field along c": 0.89, "mean": 3.7}, "equal_relaxation_times": {"field along a": 0.236, "field along c": 1.01, "mean": 0.494}}, "LAK": {"equal_mean_free_paths": {"field along a": 4.86, "field along c": 10.1, "mean": 6.6}, "equal_relaxation_times": {"field along a": 0.429, "field along c": 6.96, "mean": 2.6}}, "HSE06": {"equal_mean_free_paths": {"field along a": 4.72, "field along c": 13.9, "mean": 7.79}, "equal_relaxation_times": {"field along a": 2.2, "field along c": 10.4, "mean": 4.93}}, "r²SCAN with spin–orbit coupling": {"equal_mean_free_paths": {"field along a": 5.04, "field along c": 5.36, "mean": 5.15}, "equal_relaxation_times": {"field along a": 1.22, "field along c": 4.88, "mean": 2.44}}}, "its_mean_for_equal_paths": {"sign": "All 5 methods with a value have it positive, though they share that assumption.", "range_across_methods_1e-10_m3_C": 4.09, "as_percent_of_their_mean_size": 72.0}, "from_that_mean": {"r²SCAN": {"sign": "as of holes", "Hall_density_1e22_per_cm3": 1.18, "Hall_density_per_atom": 0.163, "Hall_mobility_for_each_nm_of_path_cm2_V_s": 1.96}, "PBEsol": {"sign": "as of holes", "Hall_density_1e22_per_cm3": 1.69, "Hall_density_per_atom": 0.234, "Hall_mobility_for_each_nm_of_path_cm2_V_s": 1.4}, "LAK": {"sign": "as of holes", "Hall_density_1e22_per_cm3": 0.946, "Hall_density_per_atom": 0.131, "Hall_mobility_for_each_nm_of_path_cm2_V_s": 2.39}, "HSE06": {"sign": "as of holes", "Hall_density_1e22_per_cm3": 0.801, "Hall_density_per_atom": 0.111, "Hall_mobility_for_each_nm_of_path_cm2_V_s": 2.54}, "r²SCAN with spin–orbit coupling": {"sign": "as of holes", "Hall_density_1e22_per_cm3": 1.21, "Hall_density_per_atom": 0.168, "Hall_mobility_for_each_nm_of_path_cm2_V_s": 1.86}}, "by_band_in_r²SCAN_for_equal_paths": {"about": "The bands near the Fermi level, upwards in energy, but for those with next to no part. Two that a screw axis sticks together on a face of the zone count as one.", "bands": [{"percent_of_the_conductivity": 1.1, "part_of_the_mean_Hall_coefficient_1e-10_m3_C": 0.419}, {"percent_of_the_conductivity": 20.4, "part_of_the_mean_Hall_coefficient_1e-10_m3_C": 3.17}, {"percent_of_the_conductivity": 26.9, "part_of_the_mean_Hall_coefficient_1e-10_m3_C": 0.659}, {"percent_of_the_conductivity": 24.1, "part_of_the_mean_Hall_coefficient_1e-10_m3_C": 0.095}, {"percent_of_the_conductivity": 27.4, "part_of_the_mean_Hall_coefficient_1e-10_m3_C": 0.966}]}, "magnetoresistance": {"about": "The rise of the resistivity in a field, in % and to no finer than 0.001, for equal paths. It depends only on the field times the path. A mean is over fields and currents along x, y and z. These values have no lab check.", "transverse_mean": {"r²SCAN": {"100 T nm": 2.2, "1000 T nm": 61.0}, "PBEsol": {"100 T nm": 2.3, "1000 T nm": 70.0}, "LAK": {"100 T nm": 2.0, "1000 T nm": 54.0}, "HSE06": {"100 T nm": 1.2, "1000 T nm": 40.0}, "r²SCAN with spin–orbit coupling": {"100 T nm": 2.0, "1000 T nm": 60.0}}, "longitudinal_mean": {"r²SCAN": {"100 T nm": 1.2, "1000 T nm": 27.0}, "PBEsol": {"100 T nm": 1.3, "1000 T nm": 29.0}, "LAK": {"100 T nm": 1.1, "1000 T nm": 25.0}, "HSE06": {"100 T nm": 0.68, "1000 T nm": 18.0}, "r²SCAN with spin–orbit coupling": {"100 T nm": 1.1, "1000 T nm": 26.0}}, "in_r²SCAN_at_100_T_nm": {"field along x": {"current along x": 1.7, "current along y": 4.1, "current along z": 0.81}, "field along y": {"current along x": 4.1, "current along y": 1.7, "current along z": 0.81}, "field along z": {"current along x": 1.6, "current along y": 1.6, "current along z": 0.21}}}, "Fermi_surface": {"r²SCAN": {"rho_lambda_1e-16_ohm_m2": {"along a": 51.0, "along c": 14.0, "mean": 27.1}, "mean_speed_1e5_m_s": 2.3, "ballistic_conductance_1e15_S_m2": {"(0001)": 0.418, "(10-10)": 0.183, "(11-20)": 0.185, "(10-11)": 0.387}}, "PBEsol": {"rho_lambda_1e-16_ohm_m2": {"along a": 50.5, "along c": 13.4, "mean": 26.3}, "mean_speed_1e5_m_s": 2.06, "ballistic_conductance_1e15_S_m2": {"(0001)": 0.435, "(10-10)": 0.186, "(11-20)": 0.188, "(10-11)": 0.401}}, "LAK": {"rho_lambda_1e-16_ohm_m2": {"along a": 51.2, "along c": 14.3, "mean": 27.6}, "mean_speed_1e5_m_s": 2.45, "ballistic_conductance_1e15_S_m2": {"(0001)": 0.408, "(10-10)": 0.181, "(11-20)": 0.182, "(10-11)": 0.379}}, "HSE06": {"rho_lambda_1e-16_ohm_m2": {"along a": 60.4, "along c": 15.4, "mean": 30.7}, "mean_speed_1e5_m_s": 3.26, "ballistic_conductance_1e15_S_m2": {"(0001)": 0.376, "(10-10)": 0.159, "(11-20)": 0.158, "(10-11)": 0.347}}, "r²SCAN with spin–orbit coupling": {"rho_lambda_1e-16_ohm_m2": {"along a": 53.8, "along c": 14.0, "mean": 27.7}, "mean_speed_1e5_m_s": 2.23, "ballistic_conductance_1e15_S_m2": {"(0001)": 0.416, "(10-10)": 0.176, "(11-20)": 0.178, "(10-11)": 0.384}}}, "at_0_K": {"Hall_coefficient_1e-10_m3_C": {"r²SCAN": {"equal_mean_free_paths": {"field along a": 6.57, "field along c": 11.4, "mean": 8.19}, "equal_relaxation_times": {"field along a": -0.688, "field along c": 5.15, "mean": 1.26}}}, "largest_change_of_a_component_with_finer_meshes_and_sheets_in_r²SCAN": {"equal_mean_free_paths": {"1e-10_m3_C": 0.14, "percent_of_the_largest_component": 1.2}, "equal_relaxation_times": {"1e-10_m3_C": 0.038, "percent_of_the_largest_component": 0.7}}}, "copper_calculated_likewise": {"Hall_coefficient_at_295_K_1e-10_m3_C": {"with_the_phonons'_scattering": {"r²SCAN": -0.399, "PBEsol": -0.389, "RPBE": -0.477}, "equal_mean_free_paths": {"r²SCAN": -0.357, "PBEsol": -0.358, "LAK": -0.35, "HSE06": -0.375}, "equal_relaxation_times": {"r²SCAN": -0.452, "PBEsol": -0.453, "LAK": -0.444, "HSE06": -0.472}}, "transverse_magnetoresistance_at_100_T_nm_percent": {"r²SCAN": 0.027, "PBEsol": 0.027, "LAK": 0.027, "HSE06": 0.028}}, "structure_in_r²SCAN": {"conventional_cell": {"lengths_A": [9.2906, 9.2906, 3.8884], "angles_deg": [90.0, 90.0, 120.0]}, "primitive_vectors_A": [[9.2906, 0.0, 0.0], [-4.6453, 8.0459, 0.0], [0.0, 0.0, 3.8884]], "fractional_sites": [["Sc", 0.0, 0.0, 0.0], ["Sc", 0.3333, 0.6667, 0.5], ["Ru", 0.0935, 0.4017, 0.0], ["Ru", 0.5983, 0.6917, 0.0], ["Ru", 0.3083, 0.9065, 0.0], ["Ru", 0.3927, 0.224, 0.0], ["Ru", 0.776, 0.1686, 0.0], ["Ru", 0.8314, 0.6073, 0.0], ["Ru", 0.0595, 0.7791, 0.5], ["Ru", 0.2209, 0.2804, 0.5], ["Ru", 0.7196, 0.9405, 0.5], ["Ru", 0.5444, 0.1254, 0.5], ["Ru", 0.8746, 0.419, 0.5], ["Ru", 0.581, 0.4556, 0.5], ["P", 0.6667, 0.3333, 0.0], ["P", 0.0941, 0.643, 0.0], ["P", 0.357, 0.4511, 0.0], ["P", 0.5489, 0.9059, 0.0], ["P", 0.264, 0.051, 0.5], ["P", 0.949, 0.213, 0.5], ["P", 0.787, 0.736, 0.5]]}, "notes_on_the_results": {"doubts": ["In HSE06 the program warned of a possible lower state, with a gap or unpaired spins, though true metals can get that warning too. None was searched for.", "In r²SCAN its ρλ differs 3.6-fold between directions, so a polycrystal's Hall coefficient can lie far from this mean."]}, "run_times": ["r²SCAN relaxation of the crystal, with a search for lower electronic states, in our DFT code (21 atoms): 316 s on 32 vCPUs (Intel Xeon).", "r²SCAN Fermi sheets at 295 K, with their orbits in a magnetic field, in our DFT code (21 atoms): 322 s on 16 vCPUs (Intel Xeon).", "r²SCAN Fermi sheets at 0 K, with their orbits in a magnetic field, in our DFT code, 2 runs (21 atoms): 56 to 224 s each on 16 vCPUs (AMD EPYC, AMD EPYC 9755).", "PBEsol Fermi sheets at 295 K, with their orbits in a magnetic field, in our DFT code (21 atoms): 235 s on 16 vCPUs (AMD EPYC 9755).", "LAK Fermi sheets at 295 K, with their orbits in a magnetic field, in our DFT code (21 atoms): 148 s on 16 vCPUs (Intel Xeon).", "HSE06 Fermi sheets at 295 K, with their orbits in a magnetic field, in our DFT code (21 atoms): 562 s on 16 vCPUs (Intel Xeon).", "r²SCAN with spin–orbit coupling Fermi sheets at 295 K, with their orbits in a magnetic field, in our DFT code, in which at least one calculation stopped for want of memory: 710 s on 16 vCPUs (Intel Xeon).", "r²SCAN with spin–orbit coupling Fermi sheets at 295 K, with their orbits in a magnetic field, in our DFT code (21 atoms): 245 s on 16 vCPUs (AMD EPYC 9755).", "r²SCAN with spin–orbit coupling Fermi sheets at 295 K, for the sum over their triangles, in our DFT code (21 atoms): 2,107 s on 16 vCPUs (Intel Xeon)."]}